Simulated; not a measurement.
{"series": "Core levels after adsorption of compounds of Mo on bare MgO(100)", "what_changes": "the ligands", "about": "These values are gathered from the members' own records, and the series may have further members that aren't given here. A pair of members is compared in the methods that have both. The methods disagree on it if two put it in opposite orders, each by more than any stated margin, and it's otherwise too close to tell if one is within that margin. Signs are counted likewise. A percentage is null where the mean size is within the margin. Agreement between methods doesn't show that they're right.", "quantities": [{"quantity": "Mo 3d5/2 binding energy from the clean face's vacuum level, in eV", "methods_and_checks": ["Plane-wave PAW DFT in VASP 6.6.1, as the difference of total energies with and without a core hole, corrected on a surface for the hole's periodic images. Each functional takes the same structure, which r²SCAN+rVV10 in our DFT code relaxed, mostly from a learned potential's proposal. Each element's binding energies are tied to one measured line, so the functionals' agreement on their size shows little, and it's their changes between members that test them. The runs have a frozen core, and on our test molecules r²SCAN's 2p shifts of Al, Si, P and S were on average 6 to 7% larger than all-electron PySCF's, by up to 0.6 eV, and some metals' were off by as large a share or more. A small shift whose initial- and final-state parts nearly cancel can be off by a larger one. A member with unlike atoms of an element gives the sort that its note names. Unless the quantity names an element, that atom can be of another element from one member to the next, as the one that binds comes first. Outside metals each face has its own zero, its vacuum level, so a change of binding energy between faces includes that of their potentials, and spectra wouldn't show it as it stands. Members can differ in their site and coverage, and their own records have the known errors."], "members": [{"member": "MoO2Cl2", "note": "3d5/2 of Mo in MoO2Cl2, bonded to 2 O and 2 Cl, and to O of the surface; its own record has a doubt; its sort is unchecked against measurements. Its energy was slow to settle, probably as electrons drifted into a level that the hole pulls down, so every functional's value may include some or all of that transfer.", "r²SCAN": 236.75, "HSE06": 237.64, "PBEsol": 236.29}, {"member": "Mo(CO)6", "note": "", "r²SCAN": 232.7, "HSE06": 232.74, "PBEsol": 232.63}], "agreement": {"margin": 0.1, "all methods": {"on_each_member's_sign": {"agree": 2, "disagree": 0}, "on_each_pair's_order": {"agree": 1, "disagree": 0}}, "HSE06 against r²SCAN": {"on_each_member's_sign": {"agree": 2, "disagree": 0}, "on_each_pair's_order": {"agree": 1, "disagree": 0}, "mean_difference": 0.465, "mean_absolute_difference_as_percent_of_the_mean_size": 0.2, "mean_absolute_difference_in_changes_between_members_as_percent_of_their_mean_size": 21.0}, "PBEsol against r²SCAN": {"on_each_member's_sign": {"agree": 2, "disagree": 0}, "on_each_pair's_order": {"agree": 1, "disagree": 0}, "mean_difference": -0.265, "mean_absolute_difference_as_percent_of_the_mean_size": 0.1, "mean_absolute_difference_in_changes_between_members_as_percent_of_their_mean_size": 9.6}}}, {"quantity": "shift of the named atom's line from the free molecule's, in eV", "methods_and_checks": ["Plane-wave PAW DFT in VASP 6.6.1, as the difference of total energies with and without a core hole, corrected on a surface for the hole's periodic images. Each functional takes the same structure, which r²SCAN+rVV10 in our DFT code relaxed, mostly from a learned potential's proposal. Each element's binding energies are tied to one measured line, so the functionals' agreement on their size shows little, and it's their changes between members that test them. The runs have a frozen core, and on our test molecules r²SCAN's 2p shifts of Al, Si, P and S were on average 6 to 7% larger than all-electron PySCF's, by up to 0.6 eV, and some metals' were off by as large a share or more. A small shift whose initial- and final-state parts nearly cancel can be off by a larger one. A member with unlike atoms of an element gives the sort that its note names. Unless the quantity names an element, that atom can be of another element from one member to the next, as the one that binds comes first. Outside metals each face has its own zero, its vacuum level, so a change of binding energy between faces includes that of their potentials, and spectra wouldn't show it as it stands. Members can differ in their site and coverage, and their own records have the known errors."], "members": [{"member": "MoO2Cl2", "note": "3d5/2 of Mo in MoO2Cl2, bonded to 2 O and 2 Cl, and to O of the surface; counted from free MoO2Cl2's Mo bonded to 2 O and 2 Cl; its own record has a doubt; its sort is unchecked against measurements. Its energy was slow to settle, probably as electrons drifted into a level that the hole pulls down, so every functional's value may include some or all of that transfer.", "r²SCAN": -2.87, "HSE06": -2.63, "PBEsol": -2.85}, {"member": "Mo(CO)6", "note": "", "r²SCAN": -2.15, "HSE06": -2.11, "PBEsol": -2.16}], "agreement": {"margin": 0.1, "all methods": {"on_each_member's_sign": {"agree": 2, "disagree": 0}, "on_each_pair's_order": {"agree": 1, "disagree": 0}}, "HSE06 against r²SCAN": {"on_each_member's_sign": {"agree": 2, "disagree": 0}, "on_each_pair's_order": {"agree": 1, "disagree": 0}, "mean_difference": 0.14, "mean_absolute_difference_as_percent_of_the_mean_size": 5.6, "mean_absolute_difference_in_changes_between_members_as_percent_of_their_mean_size": 27.8}, "PBEsol against r²SCAN": {"on_each_member's_sign": {"agree": 2, "disagree": 0}, "on_each_pair's_order": {"agree": 1, "disagree": 0}, "mean_difference": 0.005, "mean_absolute_difference_as_percent_of_the_mean_size": 0.6, "mean_absolute_difference_in_changes_between_members_as_percent_of_their_mean_size": 4.2}}}, {"quantity": "O 1s binding energy from the clean face's vacuum level, in eV", "methods_and_checks": ["Plane-wave PAW DFT in VASP 6.6.1, as the difference of total energies with and without a core hole, corrected on a surface for the hole's periodic images. Each functional takes the same structure, which r²SCAN+rVV10 in our DFT code relaxed, mostly from a learned potential's proposal. Each element's binding energies are tied to one measured line, so the functionals' agreement on their size shows little, and it's their changes between members that test them. The runs have a frozen core, and on our test molecules r²SCAN's 2p shifts of Al, Si, P and S were on average 6 to 7% larger than all-electron PySCF's, by up to 0.6 eV, and some metals' were off by as large a share or more. A small shift whose initial- and final-state parts nearly cancel can be off by a larger one. A member with unlike atoms of an element gives the sort that its note names. Unless the quantity names an element, that atom can be of another element from one member to the next, as the one that binds comes first. Outside metals each face has its own zero, its vacuum level, so a change of binding energy between faces includes that of their potentials, and spectra wouldn't show it as it stands. Members can differ in their site and coverage, and their own records have the known errors."], "members": [{"member": "MoO2Cl2", "note": "1s of O in MoO2Cl2, bonded to Mo, and to Mg of the surface; the mean of 1 at 535.30 and 1 at 535.78 in r²SCAN; its own record has a doubt; its sort is unchecked against measurements. At least one line's energy was slow to settle, probably as electrons drifted into a level that the hole pulls down, so every functional's value may include some or all of that transfer.", "r²SCAN": 535.54, "HSE06": 535.61, "PBEsol": 535.6}, {"member": "Mo(CO)6", "note": "", "r²SCAN": 536.08, "HSE06": 535.97, "PBEsol": 536.18}], "agreement": {"margin": 0.1, "all methods": {"on_each_member's_sign": {"agree": 2, "disagree": 0}, "on_each_pair's_order": {"agree": 1, "disagree": 0}}, "HSE06 against r²SCAN": {"on_each_member's_sign": {"agree": 2, "disagree": 0}, "on_each_pair's_order": {"agree": 1, "disagree": 0}, "mean_difference": -0.02, "mean_absolute_difference_as_percent_of_the_mean_size": 0.0, "mean_absolute_difference_in_changes_between_members_as_percent_of_their_mean_size": 33.3}, "PBEsol against r²SCAN": {"on_each_member's_sign": {"agree": 2, "disagree": 0}, "on_each_pair's_order": {"agree": 1, "disagree": 0}, "mean_difference": 0.08, "mean_absolute_difference_as_percent_of_the_mean_size": 0.0, "mean_absolute_difference_in_changes_between_members_as_percent_of_their_mean_size": 7.4}}}, {"quantity": "shift from the substrate's own line, of a surface atom that the species has changed, in eV", "methods_and_checks": ["Plane-wave PAW DFT in VASP 6.6.1, as the difference of total energies with and without a core hole, corrected on a surface for the hole's periodic images. Each functional takes the same structure, which r²SCAN+rVV10 in our DFT code relaxed, mostly from a learned potential's proposal. Each element's binding energies are tied to one measured line, so the functionals' agreement on their size shows little, and it's their changes between members that test them. The runs have a frozen core, and on our test molecules r²SCAN's 2p shifts of Al, Si, P and S were on average 6 to 7% larger than all-electron PySCF's, by up to 0.6 eV, and some metals' were off by as large a share or more. A small shift whose initial- and final-state parts nearly cancel can be off by a larger one. A member with unlike atoms of an element gives the sort that its note names. Unless the quantity names an element, that atom can be of another element from one member to the next, as the one that binds comes first. Outside metals each face has its own zero, its vacuum level, so a change of binding energy between faces includes that of their potentials, and spectra wouldn't show it as it stands. Members can differ in their site and coverage, and their own records have the known errors."], "members": [{"member": "MoO2Cl2", "note": "2p3/2 of surface Mg bonded to 5 O, and to O of the species; its sort is unchecked against measurements", "r²SCAN": 0.7, "HSE06": 0.75, "PBEsol": 0.68}, {"member": "MoF6", "note": "2p3/2 of surface Mg bonded to 5 O, and to F of the species; its sort is unchecked against measurements", "r²SCAN": 0.75, "HSE06": 0.84, "PBEsol": 0.73}, {"member": "Mo(CO)6", "note": "2p3/2 of surface Mg bonded to 4 O, and to O of the species; its sort is unchecked against measurements", "r²SCAN": 0.95, "HSE06": 0.99, "PBEsol": 0.94}], "agreement": {"margin": 0.1, "all methods": {"on_each_member's_sign": {"agree": 3, "disagree": 0}, "on_each_pair's_order": {"agree": 2, "disagree": 0, "too_close_to_tell": 1}}, "HSE06 against r²SCAN": {"on_each_member's_sign": {"agree": 3, "disagree": 0}, "on_each_pair's_order": {"agree": 2, "disagree": 0, "too_close_to_tell": 1}, "mean_difference": 0.06, "mean_absolute_difference_as_percent_of_the_mean_size": 7.5, "mean_absolute_difference_in_changes_between_members_as_percent_of_their_mean_size": 20.0}, "PBEsol against r²SCAN": {"on_each_member's_sign": {"agree": 3, "disagree": 0}, "on_each_pair's_order": {"agree": 2, "disagree": 0, "too_close_to_tell": 1}, "mean_difference": -0.0167, "mean_absolute_difference_as_percent_of_the_mean_size": 2.1, "mean_absolute_difference_in_changes_between_members_as_percent_of_their_mean_size": 4.0}}}]}